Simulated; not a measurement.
{"formula": "MgTiWO6", "space_group": "P-31c", "property": "elastic stiffness", "method": {"name": "r²SCAN, from the stresses under strains of about 1% with the atoms relaxed, at 0 K", "program": "dft", "known_error": "In our tests of r²SCAN on semiconductors and insulators without moments, the bulk modulus was typically 6% from the measured one (167 crystals), and the shear modulus 4%, mostly too high (57)."}, "notes": ["The constants are the independent ones, in Voigt's notation, with x along a and y in the plane of a and b.", "The first three moduli are a polycrystal's, as Hill's means of Reuss's and Voigt's bounds, and they give the sound speeds and the Debye temperature. The hydrostatic bulk modulus is a single crystal's, in the limit of zero pressure. The minimum conductivity is Cahill's estimate of what vibrations alone would carry in the same solid fully disordered, at high temperature, and isn't the crystal's.", "An elastically stable crystal can still have unstable vibrations.", "The values leave out spin–orbit coupling.", "The remaining notes are on the crystal's structure and ground state.", "In a wide-gap oxide of Ti, V, Nb, Ta, Mo or W, the gap in r²SCAN is typically 0 to 15% below the measured edge of absorption, by our tests."], "structure": {"cell": {"a": 5.034, "c": 9.008}, "sites": [["Mg", "2b", 0, 0, 0], ["Ti", "2c", "1/3", "2/3", 0.25], ["W", "2d", "2/3", "1/3", 0.25], ["O", "12i", 0.0059, 0.3557, 0.6345]], "relaxed_in": "r²SCAN", "starting_structure": "a calculated one from the Alexandria database"}, "values": {"bulk_modulus_GPa": 141, "shear_modulus_GPa": 75.8, "young_modulus_GPa": 193, "poisson_ratio": 0.27, "elastically_stable": true, "elastic_constants_GPa": {"C11": 326, "C12": 142, "C13": 65.3, "C33": 170, "C44": 59.1, "C15": -3.5}, "density_g_per_cm3": 5.91, "hydrostatic_bulk_modulus_GPa": 130, "bulk_modulus_bounds_GPa": [130, 152], "shear_modulus_bounds_GPa": [72.9, 78.7], "universal_anisotropy_index": 0.56, "bulk_over_shear_modulus": 1.86, "young_moduli_along_x_y_z_GPa": [255, 255, 152], "linear_compressibilities_along_x_y_z_per_TPa": [1.47, 1.47, 4.74], "longitudinal_sound_speed_km_per_s": 6.4, "transverse_sound_speed_km_per_s": 3.58, "mean_sound_speed_km_per_s": 3.99, "debye_temperature_K": 534, "minimum_lattice_thermal_conductivity_W_per_m_K": 1.5}, "ground_state": {"method": "r²SCAN", "program": "dft", "energy_above_hull_meV_per_atom": 83, "magnetic_order": "none"}, "run_times": {"this_property": ["r²SCAN relaxation in a fixed cell for the elastic constants, 5 runs (18 atoms, 144 k-points): from 8 s (1 step) to 20 s (6 steps) on 16 vCPUs (AMD EPYC), summing to 83 s."]}}